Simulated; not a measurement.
{"formula": "ZnAu2F8", "space_group": "P2_1/c", "property": "point defect", "of": {"defect": "S on F's site", "site": ["F", "4e", 0.4357, 0.7006, 0.2783]}, "method": {"name": "r²SCAN supercell at one k-point, searched from several starting structures in PBEsol, relaxed in VASP, given its energies by single points in our DFT code, corrected for its size, and set against HSE06's band edges", "program": "VASP 6.6.1 for the supercells' structures, with our DFT code for their energies, our DFT code for the band edges and the permittivity, and pydefect 0.10.1 for the correction", "known_error": "Twenty-four acceptors' levels were 0.26 eV from measured ones on average, and mostly too deep; formation energies were 0.5 eV off for Schottky and Frenkel pairs, nearly all in halides, and a like calculation of neutral oxygen vacancies was 0.8 eV off. All those tests but the oxygen vacancies' had VASP's energies for the supercells, and not our DFT code's. The cells weren't relaxed again in our DFT code, which would usually change the energies only slightly. A capture's relaxation and emission peak are more sensitive to that."}, "notes": ["The remaining notes are on the crystal's structure and ground state.", "In our tests on compounds of Rh, Ir, Pd, Pt or Au with oxygen or a halogen, the gap in r²SCAN was typically 30 to 50% narrower than HSE06's, which may itself be too wide."], "caution": "Some of these results are doubtful; see the notes after them.", "values": {"host_band_gap_eV": 3.92, "stable_charges": [2, 1, 0, -1], "transition_levels": [{"charges": "+2/+1", "above_valence_band_eV": 0.22, "below_conduction_band_eV": 3.7}, {"charges": "+1/0", "above_valence_band_eV": 1.75, "below_conduction_band_eV": 2.17}, {"charges": "0/-1", "above_valence_band_eV": 3.27, "below_conduction_band_eV": 0.65}], "formation_energy_with_fermi_level_at_valence_band_top_eV": {"+2": 3.22, "+1": null, "0": 5.19, "-1": 8.46}, "formation_energy_with_fermi_level_in_mid_gap_eV": 5.19, "growth_for_these_energies": {"favours_the_defect": "most", "chemical_potentials_from_elements_at_0_K_eV": {"S": -3.78, "F": -1.6}, "in_equilibrium_with": ["elemental Au", "solid ZnF₂ from the Materials Project", "solid SF₆ from the Materials Project"]}, "unpaired_electrons": {"+2": 1, "+1": null, "0": 1, "-1": 0}, "capture_of_a_carrier": {"charge_before": -1, "captures": "hole", "zero_phonon_line_eV": 3.27, "relaxation_energy_eV": 0.92, "mean_phonon_energy_meV": 27, "huang_rhys_factor": 33.5, "classical_barrier_to_nonradiative_capture_eV": 1.51, "emission_peak_if_radiative_eV": 2.35, "emission_width_at_300_K_eV": 0.54}}, "structure": {"cell": {"a": 5.517, "b": 5.509, "c": 10.777, "beta": 109.73}, "sites": [["Zn", "2a", 0, 0, 0], ["Au", "4e", 0.3673, 0.2057, 0.3367], ["F", "4e", 0.0674, 0.1004, 0.1914], ["F", "4e", 0.1657, 0.2052, 0.4561], ["F", "4e", 0.329, 0.6902, 0.5199], ["F", "4e", 0.4357, 0.7006, 0.2783]], "relaxed_in": "r²SCAN", "starting_structure": "a measured one from the Crystallography Open Database"}, "ground_state": {"method": "r²SCAN", "program": "our DFT code", "energy_above_hull_meV_per_atom": 0, "magnetic_order": "none"}, "notes_on_the_results": {"notes": ["Charges from +3 to −1 were calculated, in a supercell of 88 atoms whose images lie 11.0 Å apart. There, at one mean-value k-point, away from Γ, VASP relaxed 21 defect structures with PBEsol, and then, with r²SCAN, the best at each charge that the defect held. A relaxation stops, often at its first step in the second functional, once it is predicted to gain under 4 meV more in the first or 8 meV in the second, and that gain is counted. One that runs out of steps may have up to 50 meV left. The size correction (after Kumagai and Oba) uses a static permittivity of 4.1 to 6.7 by axis. Of three sites it is on the one that is lowest at a charge of −1, by 0.30 and 0.34 eV in PBEsol. Its other charges were started only there, and on another site its levels may differ. Of the four sites that F has, only three were calculated.", "Aligned by the mean electrostatic potential, HSE06's valence-band top lies 1.06 eV below r²SCAN's, and its conduction-band bottom 0.64 eV above r²SCAN's, whose gap is 2.21 eV with the supercell's settings. These values leave out spin–orbit coupling, which narrows the ground state's gap by 0.09 eV. Unless it is said below, a deep level stays put while those edges move, so its depth changes by that edge's shift.", "The formation energies and levels are from single points in our DFT code with r²SCAN, at the same k-point, on the structures that VASP relaxed: the perfect cell's and the defect's at charges of +3, +2, +1, 0 and −1. The elements' energies are our DFT code's too, as the chemical potentials are. The structures, the spins, the orbitals that decide which states count and the relaxation that follows a capture are VASP's. So are r²SCAN's own gap and band edges above, and the energy by which the perfect crystal traps a carrier, which therefore compares only roughly with the energies here.", "At a charge of −1, it has 2 Au at 2.25 Å and 1 F at 2.73 Å, where F had 1 Au at 1.90 Å, and lies 0.7 Å off the site, and one F atom has moved 0.8 Å off its site. At a charge of 0, with one unpaired electron and 88% of the atoms' spin on one S and one F, it has 1 F at 2.18 Å and 2 Au at 2.23 to 2.25 Å, where F had 1 Au at 1.90 Å, and lies 0.9 Å off the site, and one F atom has moved 1.0 Å off its site. At a charge of +1, with two unpaired electrons and 63% of the atoms' spin on one S, it has 1 Au at 2.20 Å and 1 F at 2.63 Å, where F had 1 Au at 1.90 Å, and lies 0.3 Å off the site. At a charge of +2, with one unpaired electron and 64% of the atoms' spin on one S, it has 2 Au at 2.21 to 2.48 Å and 1 F at 2.59 Å, where F had 1 Au at 1.90 Å, and lies 0.6 Å off the site.", "At a charge of −1 the defect can capture a hole from the valence-band top, which frees 3.27 eV. The atoms then move, by 6.8 amu^½ Å in mass-weighted distance, and give 0.92 eV to phonons, so the emission peaks at 2.35 eV. Of that relaxation, 0.26 eV is the correction for the cell's size, mostly for the ions' polarisation beyond it. The motion and its forces are only those within the cell. By the forces that set off that motion, the phonons' mean energy is 27 meV, and so the Huang–Rhys factor is 34. That makes the band 0.37 eV wide at half its height in the cold, and 0.54 eV at 300 K. The two states' parabolas cross 1.5 eV up, which is the classical barrier to capture without light. Any error in HSE06's gap passes into these energies. Stiff modes rule the phonons' mean energy, so the Huang–Rhys factor is a lower bound. The hole is taken from its band's edge, though by this method it first traps itself in this crystal, by 0.55 eV, which would lower the zero-phonon line by as much. In our tests in GaN, this method's emission peaks were 0.15 to 0.9 eV too low.", "That near the valence-band top, and at so high a charge, (+2/+1) may not lie in the gap at all, given the error of the correction for the cell's size. Not every starting structure settled in the search for a distortion that traps a hole at a charge of −1, so a lower state at a charge of 0 may have been missed.", "These further numbers aren't settled. At a charge of 0 the search for a trapped hole found one that is bound by 2.69 eV, but its level reached the gap's other edge, where this method can't follow it. The distortion that traps the hole costs 0.27 eV, so that its light would peak at 0.95 eV.", "F₂ is taken as no richer than at 1000 K and 1 bar, and all else is at 0 K. The supercell's shape and volume were held, and the strain around this S reaches its images, so the formation energies may be too high or too low.", "The size correction reaches 1.5 eV, so the energy at a charge of +2 is less sure. The level (+2/+1) lies inside r²SCAN's own valence band, and would leave the gap if it moved with that edge to HSE06's. By this method, the last hole at a charge of +2 is bound hardly more deeply, if at all, than one that traps itself in the perfect crystal, which gains 0.55 eV with its self-interaction avoided. So it may belong or pass to the host, and that charge may not be stable. By this method, the last electron at a charge of −1 is bound hardly more deeply, if at all, than one that traps itself in the perfect crystal, which gains 0.80 eV with its self-interaction avoided. So it may belong or pass to the host, and that charge may not be stable. Each charge's spin was chosen at a k-point that splits degenerate levels, and in PBEsol unless another came close there, so a higher one may be the true one. Only the nearest neighbours are listed, so longer bonds may be left out. HSE06 often makes so wide a gap too narrow, by a few tenths of an eV or, in the widest, by over 2 eV, so levels may lie further from one edge or both than is given, and one just inside the true gap may be missed. The edges' error also passes into the formation energies of charged states, and of those with a shallow or localised carrier.", "With two or more holes, this defect may have a lower structure than the search found, since the atoms around it can then bond or move in more ways than were tried. So the values that this is likeliest to change aren't given, and the others are for the structures that were found.", "The remaining notes are on the crystal's structure and ground state.", "Learned potentials relaxed some other structures of this formula and put them higher, and DFT didn't calculate them, so one may still be lower."]}, "run_times": {"this_property": ["Our DFT code, r²SCAN single point (22 atoms, 36 k-points): 16 s on 4 vCPUs (AMD EPYC).", "Our DFT code, HSE06 single point with band energies (22 atoms, 32 k-points, bands at 1 k-point): 2.0 min on 16 vCPUs (AMD EPYC).", "Our DFT code, r²SCAN single point with band energies (22 atoms, 72 k-points, bands at 4 k-points): 27 s on 4 vCPUs (AMD EPYC).", "Our DFT code, r²SCAN DFPT Γ-point phonons, permittivity and Born charges with their ground state (22 atoms, 48 k-points, further k-points of its own for the field's response): 1.8 min on 16 vCPUs (AMD EPYC).", "pydefect, finite-size charge corrections, 25 runs: 2 to 4 s each on 4 vCPUs (AMD EPYC), summing to 61 s.", "Our DFT code, r²SCAN single point, 6 runs (88 atoms, 1 k-point): from 40 s (charged cell) to 7.6 min (spin-polarised, charged cell) on 4 vCPUs (Intel Xeon), summing to 17 min.", "Its runs, timed or not, include those on the perfect crystal, and any on an element, but not those behind its hull of competing phases."]}}